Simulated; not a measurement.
{"formula": "CsGd(CO3)2", "space_group": "P-1", "property": "electronic permittivity and Born charges", "method": {"name": "HSE06 perturbation theory, with the ions held, on the structure from r²SCAN, in its magnetic order", "program": "dft", "known_error": "In our tests of HSE06 on 15 magnetic insulators, beside four in which it gave no value or didn't finish, the electronic permittivity was typically 6% from the measured one, and no crystal's mean error was much over 10%, except in two compounds of Eu, whose values were 20 and 51% too high."}, "notes": ["The indices and the reflectance, at normal incidence, hold well below the gap and above the vibrations, and the polarisability is by Clausius and Mossotti's relation. A single permittivity is a mean over directions, and the single index and the reflectance follow from the mean electronic permittivity. The principal indices are listed lowest first, and the birefringence is their spread.", "Tensors have x along a and y in the plane of a and b, and a Born tensor is that of the atom at its site's listed position, with a row for each direction of the field. An element's sites are numbered in the structure's order.", "The structure's stability wasn't tested in HSE06.", "The remaining notes are on the crystal's structure and ground state.", "The gap in r²SCAN is typically 20 to 30% too narrow, by our tests.", "r²SCAN can choose the wrong magnetic order, or give one to a crystal that really has none."], "caution": "The crystal's structure or ground state is in some doubt; see the notes after the results.", "values": {"electronic_permittivity": 2.76, "refractive_index": 1.66, "principal_refractive_indices": [1.629, 1.653, 1.702], "birefringence": 0.073, "reflectance_below_the_gap": 0.062, "electronic_polarisability_Å3_per_formula_unit": 12.6, "electronic_permittivity_tensor": [[2.7, 0.04, -0.03], [0.04, 2.7, 0.03], [-0.03, 0.03, 2.89]], "born_charges_e": [{"site": "Cs1", "mean": 1.4, "tensor": [[1.55, 0.02, -0.07], [-0.05, 1.34, -0.03], [-0.08, 0, 1.32]]}, {"site": "Cs2", "mean": 1.39, "tensor": [[1.36, -0.06, 0.03], [-0.02, 1.45, 0.04], [-0.01, 0.01, 1.36]]}, {"site": "Gd1", "mean": 3.97, "tensor": [[3.78, 0.02, 0.15], [0.42, 3.88, -0.05], [0.39, -0.03, 4.25]]}, {"site": "Gd2", "mean": 3.94, "tensor": [[3.83, 0.39, -0.13], [0.16, 3.87, 0.18], [-0.08, 0.18, 4.1]]}, {"site": "C1", "mean": 2.23, "tensor": [[2.57, -0.52, 0.28], [-0.45, 0.85, 0.78], [0.4, 0.92, 3.28]]}, {"site": "C2", "mean": 2.3, "tensor": [[1.79, 0.69, -1.27], [0.77, 2.46, 0.34], [-1.46, 0.39, 2.66]]}, {"site": "C3", "mean": 2.14, "tensor": [[2.64, -0.43, 0.24], [-0.23, 1.01, -1.17], [-0.04, -1.07, 2.79]]}, {"site": "C4", "mean": 2.31, "tensor": [[0.44, 0.4, -0.16], [0, 3.42, 0.55], [-0.32, 0.14, 3.07]]}, {"site": "O1", "mean": -1.63, "tensor": [[-2.07, 0.41, 0.5], [0.29, -1.08, -0.56], [0.39, -0.67, -1.75]]}, {"site": "O2", "mean": -1.71, "tensor": [[-1.23, -0.04, 0.36], [-0.09, -1.98, -0.85], [0.42, -0.97, -1.93]]}, {"site": "O3", "mean": -1.7, "tensor": [[-1.3, 0.11, -0.58], [0.03, -0.98, -0.28], [-0.67, -0.23, -2.82]]}, {"site": "O4", "mean": -1.56, "tensor": [[-1.47, -0.43, 0.35], [-0.58, -1.9, -0.07], [0.39, -0.05, -1.31]]}, {"site": "O5", "mean": -1.68, "tensor": [[-1.58, -0.47, 0.95], [-0.41, -1.48, 0.48], [1.02, 0.58, -1.98]]}, {"site": "O6", "mean": -1.57, "tensor": [[-1.96, 0.18, -0.38], [0.24, -1.09, -0.21], [-0.43, -0.22, -1.66]]}, {"site": "O7", "mean": -1.56, "tensor": [[-2.03, 0.14, 0.06], [0.08, -0.97, 0.56], [0.11, 0.53, -1.67]]}, {"site": "O8", "mean": -1.71, "tensor": [[-1.09, -0.38, 0.26], [-0.27, -2.13, 0.42], [0.24, 0.43, -1.91]]}, {"site": "O9", "mean": -1.58, "tensor": [[-0.88, -0.19, 0.17], [-0.07, -1.58, -0.32], [0.25, -0.21, -2.29]]}, {"site": "O10", "mean": -1.54, "tensor": [[-1.4, 0, 0.12], [-0.06, -1.16, 0.68], [0.18, 0.65, -2.05]]}, {"site": "O11", "mean": -1.74, "tensor": [[-0.83, -0.3, -0.19], [-0.19, -2.79, -1.12], [-0.15, -0.99, -1.61]]}, {"site": "O12", "mean": -1.7, "tensor": [[-2.12, 0.46, -0.68], [0.43, -1.14, 0.65], [-0.54, 0.62, -1.85]]}]}, "structure": {"cell": {"a": 8.457, "b": 8.775, "c": 8.808, "alpha": 98.64, "beta": 96.65, "gamma": 115.4}, "sites": [["Cs", "2i", 0.2402, 0.1888, 0.0271], ["Cs", "2i", 0.2433, 0.0301, 0.5408], ["Gd", "2i", 0.2415, 0.714, 0.0425], ["Gd", "2i", 0.2607, 0.5213, 0.5482], ["C", "2i", 0.0038, 0.7231, 0.7129], ["C", "2i", 0.0269, 0.2956, 0.7886], ["C", "2i", 0.4141, 0.5997, 0.2664], ["C", "2i", 0.4554, 0.8578, 0.7596], ["O", "2i", 0.0473, 0.6269, 0.6171], ["O", "2i", 0.065, 0.4279, 0.9009], ["O", "2i", 0.0937, 0.7989, 0.8525], ["O", "2i", 0.1056, 0.8467, 0.2059], ["O", "2i", 0.1177, 0.3056, 0.6823], ["O", "2i", 0.1352, 0.261, 0.3396], ["O", "2i", 0.2746, 0.6181, 0.2934], ["O", "2i", 0.3902, 0.7251, 0.824], ["O", "2i", 0.4448, 0.8239, 0.6109], ["O", "2i", 0.4628, 0.6252, 0.137], ["O", "2i", 0.4737, 0.9878, 0.1599], ["O", "2i", 0.495, 0.5575, 0.3726]], "relaxed_in": "r²SCAN", "starting_structure": "a calculated one from the Materials Project"}, "ground_state": {"method": "r²SCAN", "program": "dft", "energy_above_hull_meV_per_atom": 0, "magnetic_order": "ferrimagnetic", "kind_of_order_is_decided_in_this_method": false}, "notes_on_the_results": {"notes": ["The remaining notes are on the crystal's structure and ground state.", "The magnetic order is undecided, since the lowest states are too close to rank with confidence. Its opposed Gd moments are equal, as in an antiferromagnet, and it counts as ferrimagnetic only because no symmetry relates their sites."]}, "run_times": {"this_property": ["HSE06 single point (40 atoms, 8 k-points, spin-polarised): 73 s on 16 vCPUs (Intel Xeon).", "HSE06 DFPT permittivity and Born charges with their ground state (40 atoms, 8 k-points, further k-points of its own for the field's response, spin-polarised): 15 min on 32 vCPUs (Intel Xeon).", "Together these used 8.1 vCPU-hours."]}}